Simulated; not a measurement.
{"formula": "CsFe2Se3", "space_group": "Cmcm", "property": "refractive index and optical absorption", "method": {"name": "r²SCAN+rVV10 by independent particles, moved to HSE06's gap, without excitons, local fields, phonons or spin–orbit coupling", "program": "dft", "known_error": "We have no test on magnets, and in our tests on 54 other crystals with direct gaps over 1.2 eV, it missed the refractive index measured below the gap by 3% on average."}, "notes": ["In a magnet one shift for all transitions is crude, and those within an ion's own shell, which colour many such crystals, are missing. Its magnetic order, with its orbitals, has less symmetry than the given structure, and so adds to any difference between polarisations. Domains, or warmth, would average that part out.", "HSE06 can open a false gap in a magnetic chalcogenide, pnictide or intermetallic compound of V, Cr, Fe, Co or Ni that is really a metal, or make a real gap far too wide: in one of our tests three times the measured one.", "The onsets share the error of HSE06's gap. In our tests on 44 magnetic insulators of 3d metals, HSE06 missed the measured gap, mostly an edge of absorption, by 0.7 eV on average, and was usually too wide.", "The remaining notes are on the crystal's structure and ground state.", "Without a U, the gap in r²SCAN+rVV10 of a compound with moments on an open d shell can be several times too narrow.", "r²SCAN+rVV10 can choose the wrong magnetic order, or give one to a crystal that really has none."], "caution": "Some of these results are doubtful; see the notes after them.", "values": {"refractive_index_at_long_wavelengths": 2.53, "electronic_permittivity": 6.4, "refractive_index_at_589_nm": 3.03, "refractive_index_at_589_nm_by_polarisation": {"along a": 3.16, "along b": 2.63, "along c": 3.26}, "birefringence_at_long_wavelengths": 0.37, "birefringence_at_589_nm": 0.631, "abbe_number": null, "onset_of_direct_absorption_at_1_per_μm_eV": 2.27, "onset_above_band_gap_eV": 0.19, "onset_of_direct_absorption_at_10_per_μm_eV": 2.37, "direct_absorption_at_589_nm_per_μm": 0, "efficiency_of_an_ideal_solar_cell_0.5_μm_thick_by_direct_absorption_percent": 15.4}, "structure": {"cell": {"a": 9.711, "b": 11.84, "c": 5.733}, "sites": [["Cs", "4c", 0, 0.1626, 0.25], ["Fe", "8e", 0.3615, 0, 0], ["Se", "4c", 0, 0.6225, 0.25], ["Se", "8g", 0.2295, 0.8874, 0.25]], "relaxed_in": "r²SCAN+rVV10", "starting_structure": "a calculated one from the Materials Project"}, "ground_state": {"method": "r²SCAN+rVV10", "program": "dft", "energy_above_hull_meV_per_atom": 0, "magnetic_order": "antiferromagnetic"}, "notes_on_the_results": {"notes": ["Every transition is moved up by 0.90 eV, which makes the least direct gap 2.25 eV, as in HSE06. The band gap in HSE06 is 2.08 eV, and without phonons nothing is absorbed between the two.", "The transition across r²SCAN+rVV10's least direct gap is weak: its Kane energy 2|p|²/m is 0.17 eV, as a mean over polarisations (0.23 along a, 0.01 along b and 0.27 along c). That is summed over the 2 transitions within about 0.03 eV of the lowest. No transition at that point up to 3.0 eV higher has a mean Kane energy of 1 eV.", "The polarisations' onsets lie close together: their spread, from where one reaches 1 per μm to where all do, is 0.04 eV.", "Up to 9 eV, the mean ε₂, smoothed, has peaks of 7.6 at 2.8 eV, 7.6 at 3.3 eV and 4.9 at 8.4 eV.", "The mean index rises by 0.4639 from 656 to 486 nm, for an Abbe number of 4.4, which doesn't count, since the crystal absorbs at or near those wavelengths.", "Sunlight (AM1.5G) offers 12.9 mA/cm² above the band gap of 2.08 eV, of which a film 500 nm thick on a mirror, with no reflection at its front, absorbs 9.5 by direct transitions. With only the radiative loss of a perfect absorber with that gap, a film's efficiency would be 15.4%.", "The order of its spins splits polarisations that the given structure makes alike, so the spread of the onsets is unsure, and the birefringence may owe something to that order."]}, "run_times": {"this_property": ["HSE06 single point with band energies (24 atoms, 12 k-points, bands at 10 k-points, spin-polarised): 1.8 min on 32 vCPUs (AMD EPYC).", "r²SCAN+rVV10 single point with independent-particle optics, 2 runs (24 atoms, 64 k-points, spin-polarised): 2.3 min (1 k-point for the optics, 77 empty bands) and 76 min (158 empty bands) on 16 vCPUs (AMD EPYC).", "Together these used 22 vCPU-hours."]}}